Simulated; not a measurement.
{"formula": "RbCeHg2I8", "space_group": "P-1", "property": "Bader charges", "method": {"name": "r²SCAN+U (U = 1 eV on Ce), with Bader's analysis of the density", "program": "our DFT code", "known_error": "In our tests on over 100 crystals, our DFT code's and VASP's mean charges of an element differed by 0.01 e in the median, and by about 0.3 e at most, in perchlorates, where our DFT code's match a calculation with all the electrons."}, "notes": ["Sites are numbered by element in the order of the structure's list, and are given only where an element's atoms differ by 0.05 e or more.", "A Bader charge is not an oxidation state: in a salt it's usually smaller, and in an alloy it also counts how the atoms share the space.", "Our own script averages the atoms' charges, and gives any maximum of the density on a bond between two like atoms of a non-metal or metalloid to those atoms.", "The values leave out spin–orbit coupling.", "The remaining notes are on the crystal's structure and ground state.", "In our tests on UO₂, CeO₂ and CeF₃, the gap in r²SCAN+U was about 1 to 3 eV too narrow (against the measured gaps in Chen and Kaltsoyannis, J. Phys. Chem. C 126, 11426, 2022; Lukens et al., Chemical Science, 2023; and Itoh et al., Journal of Luminescence, 2009).", "r²SCAN+U can choose the wrong magnetic order, or give one to a crystal that really has none."], "caution": "The crystal's structure or ground state is in some doubt; see the notes after the results.", "values": {"mean_charges_e": {"Rb": 0.86, "Ce": 1.86, "Hg": 0.48, "I": -0.46}, "charges_of_unlike_sites_e": {"I1": -0.53, "I2": -0.67, "I3": -0.34, "I4": -0.31}, "mean_basin_volumes_Å3": {"Rb": 31.5, "Ce": 22.6, "Hg": 28.6, "I": 54.4}}, "structure": {"cell": {"a": 7.639, "b": 8.15, "c": 10.399, "alpha": 67.26, "beta": 81.98, "gamma": 83.49}, "sites": [["Rb", "1a", 0, 0, 0], ["Ce", "1g", 0, 0.5, 0.5], ["Hg", "2i", 0.4871, 0.4962, 0.8024], ["I", "2i", 0.1069, 0.4848, 0.793], ["I", "2i", 0.156, 0.8622, 0.3407], ["I", "2i", 0.3682, 0.2845, 0.4518], ["I", "2i", 0.4505, 0.7777, 0.9516]], "relaxed_in": "r²SCAN+U (U = 1 eV on Ce)", "starting_structure": "a calculated one from the Alexandria database"}, "ground_state": {"method": "r²SCAN+U", "program": "our DFT code", "energy_above_hull_meV_per_atom": 49, "magnetic_order": "ferromagnetic", "kind_of_order_is_decided_in_this_method": false}, "notes_on_the_results": {"notes": ["The basins leave out 7% of the cell, where the density is under 0.001 electrons per bohr³.", "The remaining notes are on the crystal's structure and ground state.", "The magnetic order is undecided, since the lowest states are too close to rank with confidence."]}, "run_times": {"this_property": ["Our DFT code, r²SCAN+U single point with Bader charges (12 atoms, 72 k-points, spin-polarised): 5.1 min on 16 vCPUs (Intel Xeon)."]}}